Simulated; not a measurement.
{"formula": "RbLiS", "space_group": "P4/nmm", "property": "lattice thermal conductivity", "of": {"temperature_K": 600}, "method": {"name": "the phonons' Boltzmann equation with three-phonon, four-phonon and isotope scattering, and wave-like tunnelling between branches, on forces from r²SCAN", "program": "The DFT code, phono3py 4.13 and FourPhonon 1.3, with our own scripts for the force constants", "known_error": "In our tests near 300 K, some in PBEsol, crystals that were too anharmonic for this method or had imaginary modes came out at 0.3 to 4 times the measured value."}, "notes": ["Wavevectors q are in the reciprocal axes of the conventional cell.", "The remaining notes are on the crystal's structure and ground state.", "The gap in r²SCAN is typically 20 to 30% too narrow, by our tests."], "caution": "Some of these results are doubtful; see the notes after them.", "structure": {"origin_choice": 2, "cell": {"a": 4.41, "c": 7.266}, "sites": [["Rb", "2c", 0.25, 0.25, 0.3407], ["Li", "2a", 0.75, 0.25, 0], ["S", "2c", 0.25, 0.25, 0.8247]], "relaxed_in": "r²SCAN", "starting_structure": "a measured one from the Crystallography Open Database"}, "values": {"conductivity_W_per_m_K": null}, "ground_state": {"method": "r²SCAN", "program": "dft", "energy_above_hull_meV_per_atom": 0, "magnetic_order": "none"}, "notes_on_the_results": {"notes": ["The conductivity isn't settled, since at 600 K the calculated widths of its phonons are on average 10.3% of their frequencies, and we trust this perturbation theory only up to 8%. The fitted force constants give no imaginary phonon.", "The solution itself came to 1.19 W/(m K), as a mean over directions. That and the figures below may be far off, and count as no values. In our tests, crystals that were too anharmonic mostly came out at 0.4 to 0.9 times their measured conductivities, but CuI at 4 times. The force constants were fitted to the forces in 108 randomly displaced supercells, with Born charges found by perturbation theory with r²SCAN.", "By direction, the solution came to 1.39 W/(m K) in the plane of a and b, and 0.79 along c.", "The heat capacity is 1.72 MJ/(m³ K). In displacements as large as classical thermal motion's, the cubic forces are 30% of the harmonic ones. The strongest bonds set that figure, which says little of a loosely held atom. Over all the modes, most of which carry little heat, the phonons' widths are on average 10.3% of their frequencies. Four-phonon collisions make 17% of the scattering of those that carry the heat.", "Half of the heat is carried by phonons below 40 cm⁻¹, and nine tenths below 165, in a spectrum that reaches 424 and whose widest gap runs from 225 to 253. Half is carried by free paths of over 17 nm, in modes that hold 0.92% of the heat capacity. Half is carried by phonons that are faster than 2.2 km/s, and half by those that live longer than 6.8 ps. These medians follow whichever modes still carry the heat, so more scattering can raise them.", "By frequency, in steps of 25 cm⁻¹ from zero, the shares of the heat are 22, 44, 15, 5, 0, 1, 3, 3 and 1%, with 4% above 225. By branch, counted from the lowest at each wavevector, the first 6 carry 29, 25, 26, 2, 3 and 2%, and the other 12 together 13%.", "These are the 8 modes with the largest shares of the heat on this mesh of 2,025 wavevectors, each with its number of equivalent wavevectors, its frequency, speed and lifetime, and their joint share: branch 3 at q = (1/15, 0, 0), ×4, 21 cm⁻¹, 4.1 km/s, 23 ps, 4.0%; branch 3 at q = (1/15, 0, 1/9), ×8, 28 cm⁻¹, 3.9 km/s, 12 ps, 3.3%; branch 3 at q = (1/15, 1/15, 1/9), ×8, 36 cm⁻¹, 4.0 km/s, 11 ps, 2.9%; branch 1 at q = (1/15, 0, 1/9), ×8, 15 cm⁻¹, 2.1 km/s, 32 ps, 2.5%; branch 1 at q = (1/15, 0, 0), ×4, 11 cm⁻¹, 2.2 km/s, 45 ps, 2.2%; branch 3 at q = (1/15, 1/15, 0), ×4, 32 cm⁻¹, 4.3 km/s, 12 ps, 2.0%; branch 3 at q = (0, 0, 1/9), ×2, 18 cm⁻¹, 3.5 km/s, 30 ps, 1.9%; branch 2 at q = (1/15, 0, 0), ×4, 16 cm⁻¹, 3.0 km/s, 18 ps, 1.7%. The modes nearest Γ also stand for the longer waves that the mesh misses, so their shares, and those of the lowest frequencies, depend on the mesh. The four-phonon rates are sampled at random, so the lifetime and share of a mode that is scattered mostly that way can be far off.", "It would be 19% higher without four-phonon scattering, the same with one isotope of each element, and 1% lower by relaxation times, which treat every collision as resisting the flow. Tunnelling between modes gives 13% of it, or 0.15 W/(m K), which is left out of the shares of the heat above. Our own correction for the longest sound waves, which phono3py's mesh samples poorly, gives 10% of the conductivity. In grains of 100 nm, whose walls scatter every phonon, it is 0.98 W/(m K), or 82% as much. That includes 0.15 W/(m K) of tunnelling, which was calculated again with the walls' scattering added to the modes' widths. Of the heat in those grains, tunnelling aside, half is carried below 45 cm⁻¹ and nine tenths below 177, and the lowest three branches carry 75%. With tunnelling, the conductivity within such a grain is 1.16 W/(m K) along a, 1.16 along b and 0.62 along c. Tunnelling isn't calculated again for the mean values without four-phonon scattering and with one isotope of each element, but is held at 0.15 W/(m K).", "By the fitted force constants, the lowest optical mode at Γ is 74 cm⁻¹, moving the atoms mostly perpendicular to c, with 96% of its kinetic energy on Rb; and the lowest mode of the waves that double the cell, at Z, is 36 cm⁻¹, moving the atoms mostly perpendicular to c, with 64% of its kinetic energy on Rb and 30% on S. Under 40 cm⁻¹ the fit can be off by tens of cm⁻¹, and can hide a weak instability. A mode can be low because its atoms are heavy, so these shares needn't show which atom is held most loosely.", "At 600 K its phonons are strongly damped. Heat then also shifts their frequencies, which is left out, and can change the value by a third or more.", "A separate calculation of its harmonic spectrum, by frozen waves, found no imaginary mode at its own wavevectors.", "The remaining notes are on the crystal's structure and ground state.", "Learned potentials relaxed some other structures of this formula and put them higher, and DFT didn't calculate them, so one may still be lower."]}, "run_times": {"this_property": ["Drawing of randomly displaced supercells: 1 s on 4 vCPUs (Intel Xeon).", "r²SCAN single point, 108 runs: from 8 s (18 atoms, 12 k-points) to 24 s (30 atoms, 12 k-points) on 4 vCPUs (AMD EPYC), summing to 25 min.", "r²SCAN single point, 4 runs (30 atoms): from 8 s (16 k-points) to 12 s (3×3×3 k-mesh) on 16 vCPUs (AMD EPYC), summing to 38 s.", "r²SCAN DFPT permittivity and Born charges with their ground state (6 atoms, 64 k-points, further k-points of its own for the field's response): 15 s on 4 vCPUs (AMD EPYC).", "phono3py and FourPhonon, phonon Boltzmann transport with three-phonon scattering and randomly sampled four-phonon processes, after a fit of force constants to given forces (6 atoms, 2,025 three-phonon q-points): 5.0 min on 16 vCPUs (AMD EPYC).", "Together these used 3.2 vCPU-hours."]}}